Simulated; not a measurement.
{"material": "amorphous Ge₃₉Sb₁₆Te₄₅", "family": "selector and phase-change alloys", "design": {"base": "Te", "second": "Ge", "second_percent": 39, "third": "Sb", "third_percent": 16, "fourth": null, "fourth_percent": 0}, "nominal_atomic_percent": {"Ge": 39.0, "Sb": 16.0, "Te": 45.0}, "method": "One cell of this glass, which learned potentials quenched from the melt and DFT then relaxed. One cell's values scatter about the glass's. The melts were cooled under a load, which was chosen to bring six trial glasses near their measured densities. So fast a quench leaves more disorder than a real glass has, and the composition may really crystallise or unmix. VASP then calculated the cells in r²SCAN+rVV10 at one k-point, without spin. A cell counts as relaxed if no force is over 0.15 eV/Å. A learned potential proposes how the ions follow a strain or a field, and directions in which it slides are pinned. That can leave one cell's modulus a fifth too high. The moduli are Voigt's averages, an upper bound. Neighbours are counted within 0.4 Å of the sum of their covalent radii but not across four-membered rings, and their means are over the atoms. The mean bond length averages each kind of bond's median. The formation energy is from the elements' crystals and molecules, whose runs had their own cutoff and k-meshes, with no correction. The electrons' responses are plain r²SCAN's. The spectrum is of independent electrons on a finer mesh, with the empty bands raised by HSE06's shift. Tauc's line is fitted where α is 100,000 to 400,000 per cm. The index is at 1550 nm, from that spectrum alone. The index leaves out the defects' absorption, below the Tauc gap or under 0.25 eV in r²SCAN. A nearly gapless cell's index can be a fifth from the others'.", "check_against_measurements": {"summary": "Against measurements on chalcogenide films and glasses, this method's mean error, and its root-mean-square error in a change, were: density 3% low and 4% (32 cases, and 1 with no value); Young's modulus 14% low and 20% (32 cases); index 7% high and 11% (18 cases); dielectric constant κ 4% high and 24% (8 cases, and 2 with no value); Tauc gap 22% low and 29% (27 cases). Over amorphous materials of all sorts, they were 1% high and 2% for 50 bond lengths, and 1% high and 13% for 53 coordination numbers. Between like materials the Tauc gap did no better than predicting no change. There were too few cases to judge dielectric constant κ. No formation energy or thermal conductivity was compared.", "properties": {"density": {"bar": "met", "least_change_taken_as_resolved": "10%"}, "Young's modulus": {"bar": "missed, with an error in a change of 20%, against a bar of 13% and 44% for predicting no change", "least_change_taken_as_resolved": "22%"}, "refractive index": {"bar": "missed, with an error in a change of 11%, against a bar of 3.5% and 22% for predicting no change", "least_change_taken_as_resolved": "13%"}, "mean bond length": {"bar": "missed, with an error in a change of 2.7% among films, against a bar of 2% and 22% for predicting no change", "least_change_taken_as_resolved": "4%"}, "mean coordination number": {"bar": "missed, with an error in a change of 13% (15% among films), against a bar of 10% and 69% for predicting no change", "least_change_taken_as_resolved": "17%"}}, "failed": {"Tauc gap, between like materials": "an error in a change of 29%, against a bar of 9% and 24% for predicting no change"}}, "atoms_in_the_cell": {"Ge": 39, "Sb": 16, "Te": 45}, "density_g_per_cm3": 5.635, "youngs_modulus_gpa": 29.19, "mean_coordination": 3.04, "mean_bond_length_angstrom": 2.711, "formation_energy_ev_per_atom": 0.069, "bulk_modulus_gpa": 20.636, "shear_modulus_gpa": 11.544, "failures": [], "structure_from_the_learned_potential": {"cubic_cell_side_angstrom": 14.533, "positions_angstrom": {"Ge": [[12.465, 13.895, 2.88], [13.643, 4.341, 0.614], [8.241, 8.227, 7.657], [2.534, 13.469, 9.479], [11.451, 3.836, 1.824], [8.944, 5.546, 10.365], [12.547, 13.1, 0.591], [6.521, 12.469, 1.931], [0.327, 6.062, 7.589], [12.875, 0.658, 13.952], [1.401, 9.654, 7.456], [5.347, 12.083, 7.268], [9.268, 5.211, 1.957], [6.566, 5.168, 11.375], [3.957, 5.569, 14.2], [11.565, 9.535, 4.09], [9.53, 10.777, 11.143], [13.717, 5.281, 12.748], [1.294, 10.114, 9.879], [7.054, 6.491, 5.051], [9.378, 13.909, 5.715], [2.035, 3.351, 5.794], [1.108, 5.261, 4.31], [1.15, 7.834, 10.872], [4.237, 2.218, 12.349], [10.474, 3.22, 12.534], [10.055, 1.722, 8.534], [8.05, 10.509, 4.732], [1.732, 13.645, 2.604], [10.342, 0.412, 3.565], [0.461, 9.726, 1.911], [9.136, 3.815, 5.38], [3.761, 12.697, 12.817], [11.023, 2.74, 4.028], [8.86, 9.175, 0.194], [3.324, 13.335, 0.718], [0.968, 11.472, 3.675], [10.967, 2.065, 0.152], [0.994, 5.401, 1.856]], "Sb": [[5.354, 4.953, 3.65], [10.105, 12.439, 14.298], [2.742, 7.325, 7.336], [0.462, 2.035, 0.165], [11.469, 8.718, 8.001], [12.798, 2.678, 6.057], [12.594, 0.243, 11.359], [5.924, 8.891, 4.672], [14.181, 12.009, 10.893], [8.014, 6.58, 14.445], [2.905, 5.775, 10.341], [1.996, 7.752, 0.698], [6.424, 0.364, 9.653], [14.492, 1.074, 2.962], [1.188, 0.812, 5.768], [4.65, 9.484, 14.091]], "Te": [[2.641, 7.372, 4.493], [8.545, 8.331, 10.286], [10.903, 4.17, 7.647], [5.326, 0.33, 1.52], [0.134, 11.657, 0.059], [5.572, 7.457, 1.418], [4.628, 3.557, 6.006], [11.013, 9.71, 13.243], [1.111, 3.657, 8.272], [8.037, 1.529, 6.681], [4.115, 11.079, 1.962], [6.124, 3.903, 13.703], [7.548, 3.321, 2.793], [12.609, 3.058, 11.027], [11.718, 11.15, 9.445], [3.726, 11.132, 9.93], [12.871, 8.244, 2.112], [5.054, 3.454, 9.989], [10.47, 5.853, 12.714], [5.708, 9.299, 7.426], [1.924, 14.399, 11.854], [1.792, 4.262, 12.501], [7.411, 12.388, 8.977], [6.701, 12.761, 4.73], [2.557, 11.33, 5.806], [9.964, 13.824, 11.795], [13.037, 11.962, 4.552], [7.12, 10.772, 13.485], [9.57, 6.649, 4.177], [0.189, 13.357, 8.419], [4.025, 0.435, 8.015], [14.467, 8.005, 13.244], [9.85, 10.921, 6.61], [8.488, 2.599, 10.998], [4.944, 7.361, 11.566], [13.673, 9.135, 6.251], [13.467, 6.864, 9.705], [3.489, 0.048, 4.303], [3.066, 3.785, 1.609], [5.87, 14.447, 12.455], [7.144, 5.75, 7.567], [13.338, 5.71, 5.406], [9.103, 0.472, 1.144], [9.52, 10.622, 2.498], [11.8, 0.075, 6.898]]}}, "structure_relaxed_by_dft": {"cubic_cell_side_angstrom": 14.583, "positions_angstrom": {"Ge": [[12.547, 13.967, 2.863], [13.774, 4.377, 0.666], [8.171, 8.385, 8.108], [2.41, 13.531, 9.608], [11.523, 3.863, 1.809], [9.054, 5.848, 10.465], [12.732, 13.199, 0.566], [6.61, 12.542, 1.984], [0.211, 5.994, 7.625], [12.968, 0.762, 14.035], [1.333, 9.613, 7.415], [5.194, 12.051, 7.375], [9.336, 5.255, 1.989], [6.609, 5.037, 11.349], [4.103, 5.638, 14.272], [11.586, 9.625, 3.963], [9.359, 10.77, 11.319], [13.761, 5.189, 12.809], [1.248, 10.011, 9.856], [7.225, 6.441, 5.208], [9.387, 13.984, 5.609], [2.091, 3.265, 5.946], [1.185, 5.078, 4.304], [1.123, 7.699, 10.82], [4.371, 2.098, 12.569], [10.486, 3.288, 12.507], [10.031, 1.654, 8.504], [8.022, 10.591, 4.718], [1.85, 13.828, 2.692], [10.383, 0.425, 3.471], [0.523, 9.813, 1.84], [9.074, 3.818, 5.326], [3.666, 12.74, 12.865], [11.002, 2.755, 4.006], [8.926, 9.233, 0.257], [3.351, 13.468, 0.706], [0.997, 11.591, 3.631], [11.024, 2.136, 0.072], [1.118, 5.484, 1.856]], "Sb": [[5.335, 5.094, 3.744], [10.25, 12.58, 14.262], [2.644, 7.251, 7.364], [0.484, 2.02, 0.396], [11.332, 8.773, 7.81], [12.795, 2.655, 6.032], [12.939, 0.217, 11.448], [6.007, 8.833, 4.751], [13.938, 11.705, 10.805], [8.108, 6.574, 14.486], [2.881, 5.599, 10.372], [2.081, 7.88, 0.543], [6.473, 0.311, 9.638], [14.562, 1.112, 3.139], [1.554, 0.642, 5.95], [4.586, 9.596, 14.116]], "Te": [[2.639, 7.277, 4.551], [8.045, 8.407, 10.78], [10.914, 4.114, 7.637], [5.446, 0.348, 1.385], [0.213, 11.696, 14.481], [5.642, 7.593, 1.378], [4.666, 3.701, 6.168], [11.046, 9.792, 13.295], [0.994, 3.597, 8.364], [7.997, 1.518, 6.586], [4.158, 11.19, 1.939], [6.307, 3.963, 13.77], [7.553, 3.409, 2.803], [12.69, 3.039, 11.047], [11.467, 11.124, 9.42], [3.637, 11.192, 10.036], [12.919, 8.418, 1.948], [4.956, 3.297, 10.104], [10.609, 5.944, 12.861], [5.628, 9.279, 7.497], [2.01, 0.114, 11.921], [1.772, 4.168, 12.588], [7.396, 12.355, 8.913], [6.594, 12.794, 4.771], [2.591, 11.216, 5.726], [10.243, 13.873, 11.715], [13.103, 12.008, 4.53], [7.212, 10.979, 13.72], [9.665, 6.79, 4.156], [0.104, 13.204, 8.477], [3.856, 0.411, 8.033], [14.556, 7.971, 13.219], [9.977, 11.066, 6.395], [8.485, 2.59, 10.98], [4.818, 7.25, 11.677], [13.657, 9.139, 6.199], [13.374, 6.911, 9.675], [3.68, 0.432, 4.138], [3.213, 3.838, 1.682], [5.953, 14.336, 12.391], [7.326, 5.871, 7.783], [13.429, 5.643, 5.36], [9.162, 0.56, 1.063], [9.536, 10.806, 2.483], [11.769, 14.562, 6.924]]}}, "run_times": ["melt and quench on a learned NEP in LAMMPS, and an anneal on PET-MAD-S 1.6, 6 runs (100 atoms): 805 to 1,457 s each on 4 vCPUs (AMD EPYC, Intel Xeon).", "r²SCAN+rVV10 relaxation in VASP, 6 runs (100 atoms): 485 to 1,914 s each on 16 vCPUs (AMD EPYC, Intel Xeon).", "r²SCAN response to a field in VASP, with no result, 2 runs: 57 s each on 16 vCPUs (Intel Xeon).", "r²SCAN+rVV10 elastic constants in VASP, 6 runs (100 atoms): 802 to 2,007 s each on 16 vCPUs (AMD EPYC, Intel Xeon).", "HSE06 levels in VASP, 4 runs (100 atoms): 127 to 235 s each on 16 vCPUs (Intel Xeon).", "r²SCAN optical spectrum in VASP, 4 runs (100 atoms): 527 to 781 s each on 16 vCPUs (AMD EPYC).", "r²SCAN response to a field in VASP, 2 runs (100 atoms): 1,624 to 2,163 s each on 16 vCPUs (Intel Xeon).", "r²SCAN+rVV10 force constants in VASP, 2 runs (100 atoms): 603 to 796 s each on 16 vCPUs (AMD EPYC)."]}